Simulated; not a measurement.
{"formula": "Co2MnS4", "space_group": "Fd-3m", "property": "refractive index and optical absorption", "method": {"name": "r²SCAN by independent particles, moved to HSE06's gap, without excitons, local fields, phonons or spin–orbit coupling", "program": "dft"}, "notes": ["The onsets share the error of HSE06's gap. In our tests on 44 magnetic insulators of 3d metals, HSE06 missed the measured gap, mostly an edge of absorption, by 0.7 eV on average, and was usually too wide.", "Coordinates of k are in the reciprocal axes of the conventional cell.", "The remaining notes are on the crystal's structure and ground state.", "r²SCAN can choose the wrong magnetic order, or give one to a crystal that really has none."], "caution": "Some of these results are doubtful; see the notes after them.", "values": {"refractive_index_at_long_wavelengths": 3.26, "electronic_permittivity": 10.6, "refractive_index_at_589_nm": 3.96, "abbe_number": null, "onset_of_direct_absorption_at_1_per_μm_eV": 2.3, "onset_above_band_gap_eV": 0.5, "onset_of_direct_absorption_at_10_per_μm_eV": 2.35, "direct_absorption_at_589_nm_per_μm": 0, "efficiency_of_an_ideal_solar_cell_0.5_μm_thick_by_direct_absorption_percent": 12.1}, "structure": {"origin_choice": 2, "cell": {"a": 9.64}, "sites": [["Co", "16c", 0, 0, 0], ["Mn", "8b", 0.375, 0.375, 0.375], ["S", "32e", 0.2347, 0.2347, 0.2347]], "relaxed_in": "r²SCAN", "starting_structure": "a guess, made by putting other elements into another crystal's structure, and relaxing or resizing it with learned potentials"}, "ground_state": {"method": "r²SCAN", "program": "dft", "energy_above_hull_meV_per_atom": 11, "magnetic_order": "antiferromagnetic"}, "notes_on_the_results": {"notes": ["The shift to HSE06's gap, of 1.29 eV, is probably set by d or f levels. It would then be false for the other transitions, and this spectrum far from the real one.", "Every transition is moved up by 1.29 eV, which makes the least direct gap 2.30 eV, as in HSE06. The band gap in HSE06 is 1.80 eV, and without phonons nothing is absorbed between the two.", "The transition across r²SCAN's least direct gap, at a point near k = (1, 0.11, 0), is weak: its Kane energy 2|p|²/m is 0.31 eV, as a mean over polarisations. That is summed over the 2 transitions within about 0.03 eV of the lowest. The first transition at that point whose mean Kane energy is 1 eV or more lies 1.41 eV higher. But absorption is strong just above that gap, so the transition across the least direct gap doesn't describe the edge.", "Up to 9 eV, the mean ε₂, smoothed, has peaks of 17 at 3.2 eV and 11 at 5.4 eV.", "The index rises by 0.7777 from 656 to 486 nm, for an Abbe number of 3.8, which doesn't count, since the crystal absorbs at or near those wavelengths.", "Sunlight (AM1.5G) offers 19.7 mA/cm² above the band gap of 1.80 eV, of which a film 500 nm thick on a mirror, with no reflection at its front, absorbs 8.9 by direct transitions. With only the radiative loss of a perfect absorber with that gap, a film's efficiency would be 12.1%. With so indirect a gap a real film also absorbs with a phonon's help, as silicon does, and could be far more efficient. That is as uncertain as the absorption near the edge.", "The shift exceeds the gap that it corrects, so the strength of the absorption near the edge is uncertain. Where that absorption is strong, the index is uncertain too, even at long wavelengths. In a magnet one shift for all transitions is crude, and those within an ion's own shell, which colour many such crystals, are missing.", "If this gap lies between the filled and the empty d levels of Co, HSE06 may overstate it, since in pyrite it sets such levels over 1 eV farther apart than GW does (Zhang and Jiang, 2021, Front. Chem. 9, 747972). The onsets would then be too high, and the index too low.", "The remaining notes are on the crystal's structure and ground state.", "Without a U, the gap in r²SCAN of a compound with moments on an open d shell can be several times too narrow."], "on_the_method": {"known_error": "In our test on pyrite, in which so large a shift was set by d levels, this method put the edge of absorption over 1 eV too high."}}, "run_times": {"this_property": ["HSE06 single point with band energies (14 atoms, 3×3×3 k-mesh, bands at 5 k-points, spin-polarised): 47 s on 16 vCPUs (AMD EPYC).", "r²SCAN single point with independent-particle optics, 2 runs (14 atoms, 6×6×6 k-mesh, spin-polarised): 76 s (1 k-point for the optics, 49 empty bands) and 7.9 min (77 empty bands) on 4 vCPUs (AMD EPYC).", "Together these used 49 vCPU-minutes."]}}